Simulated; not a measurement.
{"series": "Hf0.5Zr0.5O2 with 2n Nd on cation sites and n anion vacancies, in a cell of 32 formula units, stress-free", "what_changes": "the number n", "about": "These values are gathered from the members' own records, and the series may have further members that aren't given here. A pair of members is compared in the methods that have both. The methods disagree on it if two put it in opposite orders, each by more than any stated margin, and it's otherwise too close to tell if one is within that margin. Signs are counted likewise. A percentage is null where the mean size is within the margin. Agreement between methods doesn't show that they're right.", "quantities": [{"quantity": "the monoclinic (P2₁/c) phase's energy over the polar phase's, in meV per formula unit", "methods_and_checks": ["DFT, from structures that the learned potential PET-MAD proposed. Each semilocal functional has its own relaxations, and any other method is a single point on those of r²SCAN+rVV10. The nearest checks against measurements follow, for r²SCAN+rVV10. The tetragonal phase's energy over the monoclinic's at 0 K, against the heats of that change in hot HfO2 and ZrO2: 28% too high on 2 values (mark 30%); the change is 98% off. This missed our marks. Whether the dopants with which one lab found a high remanent polarisation (Y, La, Sr, Ba, Nd, Sm and Er) favour polar over monoclinic HfO2, at 6.25%, more than those with a low one (Al, Ga, In, Mg, Co and Ni): 42 of 42 pairs go the right way. This met our marks. The order within either group wasn't tested. Which way HfO2's phases move with more Y, Sr, Ba, Mg or Ce, against experiment: 5 of 6 go the right way. This met our marks. The wrong one is Mg's."], "members": [{"member": "n = 0 (Hf16Zr16O64)", "r²SCAN+rVV10": -38.9, "r²SCAN": -55.7, "PBEsol": -56.4, "LDA": -44.2, "HSE06": -65.6}, {"member": "n = 2 (Hf14Zr14Nd4O62)", "r²SCAN": -21.6, "PBEsol": -21.7, "LDA": -8.5, "HSE06": -31.5}, {"member": "n = 3 (Hf13Zr13Nd6O61)", "note": "The polar phase isn't kept in PBEsol and LDA. Its own record lists a doubt. The cell that is listed as the polar phase is strongly distorted, and lies 44% of the way to the tetragonal phase. Of two searches for the stress-free monoclinic phase, before any neutral vacancy was added, the less distorted cell was kept, which lay 18% of the way to another phase or variant. The other, at 26%, was 4 meV per formula unit lower in r²SCAN+rVV10.", "r²SCAN": 29.1, "HSE06": 17.4}]}, {"quantity": "the tetragonal (P4₂/nmc) phase's energy over the polar phase's, in meV per formula unit", "methods_and_checks": ["DFT, from structures that the learned potential PET-MAD proposed. Each semilocal functional has its own relaxations, and any other method is a single point on those of r²SCAN+rVV10. The nearest checks against measurements follow, for r²SCAN+rVV10. The tetragonal phase's energy over the monoclinic's at 0 K, against the heats of that change in hot HfO2 and ZrO2: 28% too high on 2 values (mark 30%); the change is 98% off. This missed our marks. Whether the dopants with which one lab found a high remanent polarisation (Y, La, Sr, Ba, Nd, Sm and Er) favour polar over monoclinic HfO2, at 6.25%, more than those with a low one (Al, Ga, In, Mg, Co and Ni): 42 of 42 pairs go the right way. This met our marks. The order within either group wasn't tested. Which way HfO2's phases move with more Y, Sr, Ba, Mg or Ce, against experiment: 5 of 6 go the right way. This met our marks. The wrong one is Mg's."], "members": [{"member": "n = 0 (Hf16Zr16O64)", "r²SCAN+rVV10": 53.9, "r²SCAN": 56.4, "PBEsol": 50.5, "LDA": 39.2, "HSE06": 54.2}, {"member": "n = 2 (Hf14Zr14Nd4O62)", "r²SCAN": -11.3, "PBEsol": -19.4, "LDA": -35.9, "HSE06": -14.1}, {"member": "n = 3 (Hf13Zr13Nd6O61)", "note": "The polar phase isn't kept in PBEsol and LDA. In r²SCAN+rVV10 the tetragonal cell is nearer to the cubic phase than to the tetragonal one. Its own record lists a doubt. The cell that is listed as the polar phase is strongly distorted, and lies 44% of the way to the tetragonal phase. The cell that is listed as tetragonal is so only on average. It has distorted with the cell's own period, and only 37% of the Hf and Zr that could have eight bonds keep them. An undistorted tetragonal phase would lie higher.", "r²SCAN": -48.1, "HSE06": -46.6}]}, {"quantity": "the polar phase's gap, in eV", "methods_and_checks": ["DFT, from structures that the learned potential PET-MAD proposed. Each semilocal functional has its own relaxations, and any other method is a single point on those of r²SCAN+rVV10. The gap counts a defect's level. The nearest checks against measurements follow. The HSE06 gap, against a film of Hf0.5Zr0.5O2: 6% too high on 1 value (mark 10%). This met our marks."], "members": [{"member": "n = 0 (Hf16Zr16O64)", "r²SCAN+rVV10": 4.58, "r²SCAN": 4.58, "PBEsol": 4.03, "LDA": 4.05, "HSE06": 5.72}, {"member": "n = 2 (Hf14Zr14Nd4O62)", "r²SCAN+rVV10": 4.1, "r²SCAN": 4.15, "PBEsol": 3.69, "LDA": 3.66, "HSE06": 5.23}, {"member": "n = 3 (Hf13Zr13Nd6O61)", "note": "The polar phase isn't kept in PBEsol and LDA. Its own record lists a doubt. The cell that is listed as the polar phase is strongly distorted, and lies 44% of the way to the tetragonal phase.", "r²SCAN+rVV10": 4.06, "r²SCAN": 4.1, "HSE06": 5.19}], "agreement": {"margin": 0.03, "all methods": {"on_each_member's_sign": {"agree": 3, "disagree": 0}, "on_each_pair's_order": {"agree": 3, "disagree": 0}}, "r²SCAN against r²SCAN+rVV10": {"on_each_member's_sign": {"agree": 3, "disagree": 0}, "on_each_pair's_order": {"agree": 3, "disagree": 0}, "mean_difference": 0.03, "mean_absolute_difference_as_percent_of_the_mean_size": 0.7, "mean_absolute_difference_in_changes_between_members_as_percent_of_their_mean_size": 9.6}, "HSE06 against r²SCAN+rVV10": {"on_each_member's_sign": {"agree": 3, "disagree": 0}, "on_each_pair's_order": {"agree": 3, "disagree": 0}, "mean_difference": 1.13, "mean_absolute_difference_as_percent_of_the_mean_size": 26.7, "mean_absolute_difference_in_changes_between_members_as_percent_of_their_mean_size": 1.9}, "PBEsol against r²SCAN+rVV10": {"on_each_member's_sign": {"agree": 2, "disagree": 0}, "on_each_pair's_order": {"agree": 1, "disagree": 0}, "mean_difference": -0.48, "mean_absolute_difference_as_percent_of_the_mean_size": 11.1, "mean_absolute_difference_in_changes_between_members_as_percent_of_their_mean_size": 29.2}, "LDA against r²SCAN+rVV10": {"on_each_member's_sign": {"agree": 2, "disagree": 0}, "on_each_pair's_order": {"agree": 1, "disagree": 0}, "mean_difference": -0.485, "mean_absolute_difference_as_percent_of_the_mean_size": 11.2, "mean_absolute_difference_in_changes_between_members_as_percent_of_their_mean_size": 18.8}}}, {"quantity": "the barrier to uniform reversal across the cation planes, in meV per formula unit", "methods_and_checks": ["DFT, from structures that the learned potential PET-MAD proposed. Each semilocal functional has its own relaxations, and any other method is a single point on those of r²SCAN+rVV10. A barrier is its top over the starting state, so it leaves out the larger climb from any lower structure on the way. Barriers have no measured values. The nearest checks against measurements follow, for r²SCAN+rVV10. The steepest slope of a uniform reversal's energy against its polarisation, on the route where it's least, against the coercive fields along c of (111) HfO2 films with Ce, Y or Zr: 7.7 times as large on 5 values (mark 50%). This missed our marks. Films switch by nuclei and moving walls."], "members": [{"member": "n = 0 (Hf16Zr16O64)", "r²SCAN+rVV10": 148.2, "r²SCAN": 161.8, "PBEsol": 152.4, "LDA": 148.3, "HSE06": 181.5}, {"member": "n = 2 (Hf14Zr14Nd4O62)", "r²SCAN+rVV10": 159.1, "r²SCAN": 167.6, "PBEsol": 157.8, "LDA": 158.4, "HSE06": 185.2}, {"member": "n = 3 (Hf13Zr13Nd6O61)", "note": "No value, as the reversed state relaxed to a structure nearer to the tetragonal phase."}], "agreement": {"margin": 2.0, "all methods": {"on_each_member's_sign": {"agree": 2, "disagree": 0}, "on_each_pair's_order": {"agree": 1, "disagree": 0}}, "r²SCAN against r²SCAN+rVV10": {"on_each_member's_sign": {"agree": 2, "disagree": 0}, "on_each_pair's_order": {"agree": 1, "disagree": 0}, "mean_difference": 11.1, "mean_absolute_difference_as_percent_of_the_mean_size": 7.2, "mean_absolute_difference_in_changes_between_members_as_percent_of_their_mean_size": 46.8}, "PBEsol against r²SCAN+rVV10": {"on_each_member's_sign": {"agree": 2, "disagree": 0}, "on_each_pair's_order": {"agree": 1, "disagree": 0}, "mean_difference": 1.45, "mean_absolute_difference_as_percent_of_the_mean_size": 1.8, "mean_absolute_difference_in_changes_between_members_as_percent_of_their_mean_size": 50.5}, "LDA against r²SCAN+rVV10": {"on_each_member's_sign": {"agree": 2, "disagree": 0}, "on_each_pair's_order": {"agree": 1, "disagree": 0}, "mean_difference": -0.3, "mean_absolute_difference_as_percent_of_the_mean_size": 0.3, "mean_absolute_difference_in_changes_between_members_as_percent_of_their_mean_size": 7.3}, "HSE06 against r²SCAN+rVV10": {"on_each_member's_sign": {"agree": 2, "disagree": 0}, "on_each_pair's_order": {"agree": 1, "disagree": 0}, "mean_difference": 29.7, "mean_absolute_difference_as_percent_of_the_mean_size": 19.3, "mean_absolute_difference_in_changes_between_members_as_percent_of_their_mean_size": 66.1}}}, {"quantity": "the barrier on the lowest free path found, in meV per formula unit", "methods_and_checks": ["DFT, from structures that the learned potential PET-MAD proposed. Each semilocal functional has its own relaxations, and any other method is a single point on those of r²SCAN+rVV10. A barrier is its top over the starting state, so it leaves out the larger climb from any lower structure on the way. On a free path the rows of atoms needn't reverse in step, so its barrier depends on the cell's size. The main method is r²SCAN+rVV10. The other methods have only the saddle that is highest in the main one. Barriers have no measured values. The nearest checks against measurements follow, for r²SCAN+rVV10. The steepest slope of a uniform reversal's energy against its polarisation, on the route where it's least, against the coercive fields along c of (111) HfO2 films with Ce, Y or Zr: 7.7 times as large on 5 values (mark 50%). This missed our marks. Films switch by nuclei and moving walls."], "members": [{"member": "n = 0 (Hf16Zr16O64)", "r²SCAN+rVV10": 56.8, "r²SCAN": 61.4, "PBEsol": 56.3, "LDA": 55.9}, {"member": "n = 2 (Hf14Zr14Nd4O62)", "note": "Not every route had a reversed state to search towards.", "r²SCAN+rVV10": 62.6, "r²SCAN": 63.2, "PBEsol": 57.8, "LDA": 61.3, "HSE06": 66.9}, {"member": "n = 3 (Hf13Zr13Nd6O61)", "note": "No value, for a reason that its own record gives."}]}, {"quantity": "the polarisation that reverses across the cation planes, in μC/cm²", "methods_and_checks": ["DFT, from structures that the learned potential PET-MAD proposed. Each semilocal functional has its own relaxations, and any other method is a single point on those of r²SCAN+rVV10. The nearest checks against measurements follow, for r²SCAN+rVV10. The polarisation by the tetragonal route, against spontaneous ones inferred from Y-doped HfO2 films: 12% off on 3 values (mark 20%). This met our marks. That polarisation, against √3 times the remanent one of (111) HfO2 films with Ce, Y or Zr: 2.1 times as large on 5 values (mark 20%); the changes are 46% off; 2 of 2 go the right way. This missed our marks. A remanent value counts only the part of a film that is polar and switches."], "members": [{"member": "n = 0 (Hf16Zr16O64)", "r²SCAN+rVV10": 67.3, "r²SCAN": 68.5, "PBEsol": 67.0, "LDA": 66.7}, {"member": "n = 2 (Hf14Zr14Nd4O62)", "r²SCAN+rVV10": 68.6, "r²SCAN": 69.3, "PBEsol": 69.1, "LDA": 70.1}, {"member": "n = 3 (Hf13Zr13Nd6O61)", "note": "No value, as the reversed state relaxed to a structure nearer to the tetragonal phase."}], "agreement": {"margin": 0.3, "all methods": {"on_each_member's_sign": {"agree": 2, "disagree": 0}, "on_each_pair's_order": {"agree": 1, "disagree": 0}}, "r²SCAN against r²SCAN+rVV10": {"on_each_member's_sign": {"agree": 2, "disagree": 0}, "on_each_pair's_order": {"agree": 1, "disagree": 0}, "mean_difference": 0.95, "mean_absolute_difference_as_percent_of_the_mean_size": 1.4, "mean_absolute_difference_in_changes_between_members_as_percent_of_their_mean_size": 38.5}, "PBEsol against r²SCAN+rVV10": {"on_each_member's_sign": {"agree": 2, "disagree": 0}, "on_each_pair's_order": {"agree": 1, "disagree": 0}, "mean_difference": 0.1, "mean_absolute_difference_as_percent_of_the_mean_size": 0.6, "mean_absolute_difference_in_changes_between_members_as_percent_of_their_mean_size": 61.5}, "LDA against r²SCAN+rVV10": {"on_each_member's_sign": {"agree": 2, "disagree": 0}, "on_each_pair's_order": {"agree": 1, "disagree": 0}, "mean_difference": 0.45, "mean_absolute_difference_as_percent_of_the_mean_size": 1.5, "mean_absolute_difference_in_changes_between_members_as_percent_of_their_mean_size": 161.5}}}]}